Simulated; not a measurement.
{"formula": "RbLuTe2", "space_group": "P6_3/mmc", "property": "band gap", "method": {"name": "HSE06, without phonons or spin–orbit coupling, but for the values that name the coupling", "program": "dft", "known_error": "In our tests on 150 semiconductors to which it gave 1 to 4 eV, HSE06 missed the measured gap by 0.3 eV on average, and was up to about 1 eV too narrow in ionic ones."}, "notes": ["The change that spin–orbit coupling makes to the gap is from HSE06 made self-consistent with it.", "In our tests on 16 gaps under 4 eV, HSE06 with the coupling was 0.2 eV narrower than measured on average, and it can be 1 eV narrower in an ionic crystal."], "structure": {"cell": {"a": 4.402, "c": 16.896}, "sites": [["Rb", "2c", "1/3", "2/3", 0.25], ["Lu", "2a", 0, 0, 0], ["Te", "4f", "1/3", "2/3", 0.599]], "relaxed_in": "r²SCAN+rVV10", "starting_structure": "a calculated one from the Alexandria database"}, "values": {"band_gap_eV": 2.05, "gap_type": "indirect", "valence_top_at": "Γ", "conduction_bottom_at": "M", "least_direct_gap_eV": 2.93, "least_direct_gap_at": "Γ", "band_gap_with_spin_orbit_eV": 1.71, "least_direct_gap_with_spin_orbit_eV": 2.58}, "ground_state": {"method": "r²SCAN+rVV10", "program": "dft", "energy_above_hull_meV_per_atom": 0, "band_gap_eV": 1.65, "band_gap_with_spin_orbit_eV": 1.35, "magnetic_order": "none"}, "run_times": {"this_property": ["HSE06 single point with band energies (8 atoms, 50 k-points, bands at 3 k-points): 23 s on 16 vCPUs (Intel Xeon).", "HSE06 single point (8 atoms, 16 k-points): 11 s on 16 vCPUs (Intel Xeon).", "HSE06+SOC single point (8 atoms, 16 k-points): 47 s on 16 vCPUs (Intel Xeon).", "Together these used 22 vCPU-minutes."]}}